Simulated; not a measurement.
{"formula": "Sr2MgBi2", "space_group": "Cmc2_1", "property": "relaxed structure and formation energy", "method": {"name": "r²SCAN+rVV10", "program": "dft", "known_error": "On compounds with a large volume per atom in our tests, it missed measured formation enthalpies by 0.06 eV per atom and volumes by 1.7% on average. Its competing phases and elements may have used one too. Put on one zero, their energies agreed within 0.13 meV per atom in nine of ten, but about one magnetic run in fifty ended in another state."}, "notes": ["A learned potential took the relaxation's first steps, and DFT finished it. No distortion of lower symmetry was looked for, except any that an order of spins or orbitals brings, so the crystal may be unstable against one.", "The values with spin–orbit coupling rest on a further run, with no atom moved. All the others leave it out. In our tests on four compounds of Pb, formation energies lay 0.12 eV per atom below measured enthalpies on average without the coupling, and 0.03 below with it.", "The hull is built from a list of measured and predicted phases of these elements, in the same method. Most of those were relaxed by a learned potential and then loosely by DFT, which in a few left the potential's cell as it was.", "Without spin–orbit coupling, which lowers free atoms of Tl, Pb, Bi and Po, the cohesive energy is too high.", "A label such as Sr1 counts that element's sites, in the structure's order.", "Our list of phases has no other structure of this formula, so none was compared.", "Its two gaps alone don't show whether spin–orbit coupling has inverted the bands.", "Without spin–orbit coupling, the gap in r²SCAN+rVV10 of a compound of Pb, Bi or Po can be far wider than the real one, as it is in PbTe and Bi₂Te₃.", "With spin–orbit coupling a gap in r²SCAN+rVV10 is usually too narrow, unless the bands are inverted, so it needn't be nearer the real one than the gap without."], "structure": {"cell": {"a": 4.862, "b": 18.159, "c": 7.985}, "sites": [["Sr", "4a", 0, 0.0268, 0], ["Sr", "4a", 0, 0.2021, 0.3256], ["Mg", "4a", 0, 0.4047, 0.158], ["Bi", "4a", 0, 0.1725, 0.7499], ["Bi", "4a", 0, 0.4345, 0.7861]], "relaxed_in": "r²SCAN+rVV10", "before_relaxation": {"source": "a calculated one from the Open Quantum Materials Database", "space_group": "Cmc2_1", "cell": {"a": 4.887, "b": 18.241, "c": 8.077}, "sites": [["Sr", "4a", 0, 0.0268, 0], ["Sr", "4a", 0, 0.2024, 0.3317], ["Mg", "4a", 0, 0.4052, 0.1582], ["Bi", "4a", 0, 0.1727, 0.7513], ["Bi", "4a", 0, 0.4337, 0.7863]]}}, "values": {"formation_energy_eV_per_atom": -0.969, "energy_above_hull_meV_per_atom": 0, "cohesive_energy_eV_per_atom": 3.13, "band_gap_eV": 0.99, "gap_is_direct": true, "least_direct_gap_eV": 0.99, "density_g_per_cm3": 5.82, "volume_Å3_per_atom": 35.25, "magnetic_order": "none", "formation_energy_with_spin_orbit_eV_per_atom": -0.945, "band_gap_with_spin_orbit_eV": 0.51, "least_direct_gap_with_spin_orbit_eV": 0.54, "dimensions_of_bonding": 3, "is_polar": true, "nearest_neighbours_Å": {"Mg–Bi": 2.9, "Sr–Bi": 3.32}, "neighbours": {"Sr1": "5 Bi (1 at 3.32 and 4 at 3.41 Å), 4 Mg (2 at 3.52 and 2 at 3.86 Å) and 3 Sr at 4.11 Å", "Sr2": "5 Bi (2 at 3.38, 1 at 3.43 and 2 at 3.49 Å), 3 Mg (1 at 3.91 and 2 at 4.09 Å) and 1 Sr at 4.11 Å", "Mg": "4 Bi (2 at 2.90, 1 at 3.02 and 1 at 3.09 Å) and 5 Sr (2 at 3.52, 2 at 3.86 and 1 at 3.91 Å)", "Bi1": "2 Mg at 2.90 Å (114° apart) and 4 Sr (1 at 3.32, 2 at 3.38 and 1 at 3.43 Å)", "Bi2": "2 Mg at 3.02 and 3.09 Å (120° apart) and 6 Sr (4 at 3.41 and 2 at 3.49 Å)"}, "lowest_mixture_of_other_formulas": [{"formula": "Sr3Bi2", "space_group": "R-3", "share_of_atoms": 0.5, "formation_energy_eV_per_atom": -1.116, "structure_is_by_analogy": true}, {"formula": "SrMg2Bi2", "space_group": "P-3m1", "share_of_atoms": 0.5, "formation_energy_eV_per_atom": -0.753, "structure_is_from": "the Materials Project"}], "energy_above_that_mixture_meV_per_atom": -34}, "notes_on_the_results": {"notes": ["The formation energy is relative to fcc Sr (ferromagnetic in r²SCAN+rVV10, unlike the real metal; the moments lower it by about 8 meV per atom), hcp Mg and rhombohedral Bi.", "The relaxed crystal is itself among the listed phases, one from OQMD.", "No moments survive from a start with parallel spins.", "The band gap is direct, at Γ."]}, "run_times": {"relaxation_and_ground_state": ["The learned potential PET-MAD, first guess at the structure, which DFT may not use (10 atoms): 8 s on 4 vCPUs (AMD EPYC).", "r²SCAN+rVV10 single point, 2 runs (10 atoms): 16 s (40 k-points) and 29 s (36 k-points, spin-polarised) on 4 vCPUs (AMD EPYC).", "r²SCAN+rVV10 relaxation, 2 runs (10 atoms): 12 s (144 k-points, 2 steps) and 17 s (48 k-points, 6 steps) on 16 vCPUs (AMD EPYC).", "r²SCAN+rVV10 single point with band energies (10 atoms, 60 k-points, bands at 102 k-points): 26 s on 16 vCPUs (AMD EPYC).", "r²SCAN+rVV10 single point with band energies, 4 runs (10 atoms, 60 k-points): from 25 s (bands at 6 k-points) to 30 s (bands at 15 k-points) on 4 vCPUs (AMD EPYC), summing to 1.8 min.", "r²SCAN+rVV10+SOC single point with band energies, 2 runs (10 atoms, 40 k-points): 26 s (bands at 11 k-points) and 27 s (with a search for the band edges over many further k-points) on 16 vCPUs (AMD EPYC).", "Together these used 39 vCPU-minutes."]}}